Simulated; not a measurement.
{"formula": "C15H13NO2", "space_group": "P-1", "property": "effective masses", "method": {"name": "r²SCAN+rVV10 without spin–orbit coupling or phonons, as the bare bands' conductivity masses, averaged over each edge's carriers at 300 K", "program": "The DFT code and BoltzTraP2 26.3.1"}, "notes": ["A carrier's mass is the harmonic mean over directions.", "The distance to the next band is the least at one k-point, among the states within 0.1 eV of the edge.", "Values are capped at 50 mₑ. A heavier mass is only rough, and the interpolation's noise can make it far too light.", "Coordinates of k are in the reciprocal axes of the conventional cell."], "caution": "The crystal's structure or ground state is in some doubt; see the notes after the results.", "values": {"electron_mass_mₑ": 5.6, "electron_masses_by_direction_mₑ": {"at 15° from [011]": 3.9, "at 6° from the normal to the bc plane": 5.0, "at 13° from [01−1]": 12}, "electron_density_of_states_mass_mₑ": 6.1, "effective_density_of_conduction_states_at_300_K_per_cm3": 3.8e+20, "conduction_bottom_at": "zone-boundary point k = (0, 0.5, 0)", "distance_to_the_next_conduction_band_eV": 0.19, "hole_mass_mₑ": 5.0, "hole_masses_by_direction_mₑ": {"at 24° from [111]": 2.8, "at 21° from [1−1−1]": 4.5, "at 13° from [01−1]": "over 50"}, "hole_density_of_states_mass_mₑ": 5.1, "effective_density_of_valence_states_at_300_K_per_cm3": 2.9e+20, "valence_top_at": "Γ", "distance_to_the_next_valence_band_eV": 0.16}, "structure": {"cell": {"a": 6.922, "b": 7.393, "c": 12.025, "alpha": 98.32, "beta": 99.36, "gamma": 110.57}, "sites": [["C", "2i", 0.0086, 0.1884, 0.2042], ["C", "2i", 0.0008, 0.9812, 0.7561], ["C", "2i", 0.076, 0.0274, 0.36], ["C", "2i", 0.0914, 0.3679, 0.2829], ["C", "2i", 0.1613, 0.2075, 0.437], ["C", "2i", 0.1694, 0.3823, 0.4008], ["C", "2i", 0.2543, 0.5742, 0.4791], ["C", "2i", 0.316, 0.6494, 0.0691], ["C", "2i", 0.3288, 0.6093, 0.5943], ["C", "2i", 0.4091, 0.8407, 0.157], ["C", "2i", 0.4162, 0.7986, 0.6753], ["C", "2i", 0.4148, 0.0178, 0.1272], ["C", "2i", 0.4247, 0.9772, 0.6449], ["C", "2i", 0.4913, 0.8473, 0.2727], ["C", "2i", 0.4979, 0.8055, 0.7911], ["H", "2i", 0.0481, 0.822, 0.8867], ["H", "2i", 0.0931, 0.5004, 0.2538], ["H", "2i", 0.0678, 0.8924, 0.3873], ["H", "2i", 0.1544, 0.5625, 0.0746], ["H", "2i", 0.2238, 0.2136, 0.5267], ["H", "2i", 0.2553, 0.6968, 0.4388], ["H", "2i", 0.3076, 0.673, -0.0187], ["H", "2i", 0.3249, 0.4852, 0.634], ["H", "2i", 0.3498, 0.0177, 0.0388], ["H", "2i", 0.3626, 0.9778, 0.5562], ["H", "2i", 0.4075, 0.5572, 0.0819], ["H", "2i", 0.4925, 0.6691, 0.8166], ["H", "2i", 0.4898, 0.7112, 0.2973], ["O", "2i", 0.1238, 0.3217, 0.796], ["O", "2i", 0.1421, 0.1767, 0.9396], ["N", "2i", 0.0942, 0.1715, 0.8358]], "relaxed_in": "r²SCAN+rVV10", "starting_structure": "a measured one from the Crystallography Open Database"}, "ground_state": {"method": "r²SCAN+rVV10", "program": "dft", "energy_above_hull_meV_per_atom": 277, "magnetic_order": "none"}, "notes_on_the_results": {"notes": ["Holes, whose edge lies at Γ: 2.77 mₑ at 24° from [111], 4.53 at 21° from [1−1−1] and 62 at 13° from [01−1], with a harmonic mean of 5.02. Their density-of-states mass, with all bands and valleys, is 5.13 mₑ. At the edge's own wavevector, the next band lies 0.29 eV lower. Among the states within 0.1 eV of the edge, that vertical distance falls to about 0.16 eV.", "The remaining notes are on the crystal's structure and ground state.", "Its volume ends 8% smaller than in the measured structure from which it began. The calculation leaves out thermal and zero-point expansion.", "In our tests on crystals of molecules, so narrow a gap in r²SCAN+rVV10 was typically 25 to 40% narrower than HSE06's, which may itself be too narrow."], "on_the_method": {"known_error": "We have no test on crystals of molecules or on bands as narrow as its electrons' and holes', whose masses depend strongly on the functional, and whose real carriers often hop as small polarons."}}, "run_times": {"this_property": ["r²SCAN+rVV10 single point with band energies, 6 runs (62 atoms, 18 k-points): from 6 s (bands at 1 k-point) to 68 s (bands at 305 k-points) on 16 vCPUs, summing to 2.8 min.", "BoltzTraP2, band interpolation and Boltzmann transport (62 atoms, 4 bands, 386 irreducible k-points): 4 s on 4 vCPUs (AMD EPYC).", "Together these used 45 vCPU-minutes."]}}